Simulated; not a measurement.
{"formula": "Li2CdHfF8", "space_group": "I-4", "property": "Bader charges", "method": {"name": "r²SCAN, with Bader's analysis of the density", "program": "our DFT code", "known_error": "In our tests on over 100 crystals, our DFT code's and VASP's mean charges of an element differed by 0.01 e in the median, and by about 0.3 e at most, in perchlorates, where our DFT code's match a calculation with all the electrons."}, "notes": ["A Bader charge is not an oxidation state: in a salt it's usually smaller, and in an alloy it also counts how the atoms share the space.", "Our own script averages the atoms' charges, and gives any maximum of the density on a bond between two like atoms of a non-metal or metalloid to those atoms.", "The values leave out spin–orbit coupling.", "The remaining notes are on the crystal's structure and ground state.", "The gap of a halide in r²SCAN is typically 25 to 35% too narrow, by our tests."], "values": {"mean_charges_e": {"Li": 0.92, "Cd": 1.55, "Hf": 2.94, "F": -0.79}, "mean_basin_volumes_Å3": {"Li": 3.1, "Cd": 13.2, "Hf": 9.2, "F": 13.3}}, "structure": {"cell": {"a": 5.076, "c": 10.473}, "sites": [["Li", "2a", 0, 0, 0], ["Li", "2c", 0, 0.5, 0.25], ["Cd", "2b", 0, 0, 0.5], ["Hf", "2d", 0, 0.5, 0.75], ["F", "8g", 0.1503, 0.2881, 0.9117], ["F", "8g", 0.1859, 0.784, 0.3205]], "relaxed_in": "r²SCAN", "starting_structure": "a calculated one, made by putting other elements into a structure from the Materials Project or the Crystallography Open Database and relaxing it with the learned potential PET-OMat"}, "ground_state": {"method": "r²SCAN", "program": "our DFT code", "energy_above_hull_meV_per_atom": 0, "magnetic_order": "none"}, "run_times": {"this_property": ["Our DFT code, r²SCAN single point with Bader charges (12 atoms, 288 k-points): 18 s on 4 vCPUs (Intel Xeon)."]}}